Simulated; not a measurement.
{"formula": "C10H12La2O16", "space_group": "P2_1/c", "property": "point defect", "of": {"defect": "Cl on O's site", "site": ["O", "4e", 0.3471, 0.2173, 0.555]}, "method": {"name": "r²SCAN+rVV10 supercell at one k-point, searched from several starting structures in PBEsol, corrected for its size, and set against HSE06's band edges", "program": "VASP 6.6.1, with our DFT code for the band edges and the permittivity, and pydefect 0.10.1 for the correction"}, "notes": ["Only the nearest neighbours are listed, so longer bonds may be left out.", "The remaining notes are on the crystal's structure and ground state.", "The gap in r²SCAN+rVV10 is typically 20 to 30% too narrow, by our tests."], "caution": "Some of these results are doubtful; see the notes after them.", "values": {"stable_charges": null, "transition_levels": null, "formation_energy_with_fermi_level_at_valence_band_top_eV": null, "formation_energy_with_fermi_level_in_mid_gap_eV": null}, "structure": {"cell": {"a": 6.924, "b": 17.333, "c": 6.827, "beta": 104.97}, "sites": [["La", "4e", 0.2351, 0.0817, 0.4212], ["H", "4e", -0.0012, 0.1904, 0.8073], ["H", "4e", 0.0622, 0.6998, 0.4581], ["H", "4e", 0.2951, 0.7168, 0.0109], ["H", "4e", 0.3613, 0.0982, 0.9194], ["H", "4e", 0.332, 0.6794, 0.2581], ["H", "4e", 0.4795, 0.5499, 0.6558], ["C", "4e", 0.0237, 0.2258, 0.9455], ["C", "4e", 0.0963, 0.5221, 0.4962], ["C", "4e", 0.2449, 0.2232, 0.0528], ["C", "4e", 0.2342, 0.5966, 0.0219], ["C", "4e", 0.2334, 0.6772, 0.1048], ["O", "4e", 0.0328, 0.6964, 0.1002], ["O", "4e", 0.0703, 0.5649, 0.9361], ["O", "4e", 0.083, 0.5703, 0.3577], ["O", "4e", 0.2519, 0.506, 0.6318], ["O", "4e", 0.309, 0.1588, 0.1301], ["O", "4e", 0.3471, 0.2173, 0.555], ["O", "4e", 0.3862, 0.0731, 0.8007], ["O", "4e", 0.3986, 0.5628, 0.0399]], "relaxed_in": "r²SCAN+rVV10", "starting_structure": "a measured one from the Crystallography Open Database"}, "ground_state": {"method": "r²SCAN+rVV10", "program": "our DFT code", "energy_above_hull_meV_per_atom": 126, "magnetic_order": "none"}, "notes_on_the_results": {"notes": ["Charges from +1 to −1 were calculated, in a supercell of 240 atoms whose images lie 10.9 Å apart. There, at one mean-value k-point, away from Γ, VASP relaxed eleven defect structures with PBEsol, and then, with r²SCAN+rVV10, the best at each charge that the defect held. A relaxation stops, often at its first step in the second functional, once it is predicted to gain under 4 meV more in the first or 8 meV in the second, and that gain is counted. One that runs out of steps may have up to 50 meV left. The size correction (after Kumagai and Oba) uses a static permittivity of 5.5 to 6.7 by axis. Of two sites it is on the one that is lowest at a charge of +1, by 0.55 eV in PBEsol. Its other charges were started only there, and on another site its levels may differ. Of the eight sites that O has, only three were calculated.", "The band edges are HSE06's, by our DFT code, 5.5 eV apart. Aligned by the mean electrostatic potential, HSE06's valence-band top lies 0.80 eV below r²SCAN+rVV10's, and its conduction-band bottom 0.58 eV above r²SCAN+rVV10's, whose gap is 4.16 eV with the supercell's settings. Unless it is said below, a deep level stays put while those edges move, so its depth changes by that edge's shift.", "The defect's levels aren't settled, since at a charge of −1 a run didn't finish or didn't settle.", "The study goes on without counting those runs of the defect, so none of the numbers below is settled. That leaves no calculated state at a charge of −1, though one there may be stable. It may lie far lower, so any formation energy below may be far too high, and any charge beyond those that were calculated is a guess. As the Fermi level rises through the gap, the defect's charge goes from +1 to 0. (+1/0) lies 3.31 eV above the valence-band top and 2.22 eV below the conduction-band bottom. A missing state could only deepen the donor level.", "At a charge of +1, it has 1 C at 1.74 Å, where O had 1 C at 1.25 Å, and lies 0.5 Å off the site. At a charge of 0, with one unpaired electron and 60% of the atoms' spin on one C, it has 1 C at 1.91 Å, where O had 1 C at 1.25 Å, and lies 0.4 Å off the site.", "Formation energy, not settled: 2.13 eV with the Fermi level in mid-gap (−0.64 eV at the valence-band top and 2.68 eV at the conduction-band bottom), with chemical potentials, counted from the elements at 0 K, of −1.35 eV for Cl and −2.08 eV for O, in equilibrium with elemental C, solid CO₂ from the Materials Project, solid H₂O from the Materials Project, solid La₂(CO₃)₃ from our own calculations and solid LaCl₃·7H₂O (structure by analogy). By these energies the crystal can't form from H₂ and O₂ at 1000 K and 1 bar (−0.71 eV for H and −1.10 eV for O), so, of the growths that its competing phases allow, the one that needs the least of those gases is taken, whether or not it is the best. Where the energy is below zero, the defect would form until it had moved the Fermi level. These energies put the crystal 126 meV per atom above its competing phases of other formulas, so it is taken as level with them, which narrows the chemical potentials' range or fixes them.", "At a charge of 0 the defect can capture a hole from the valence-band top, which frees 3.31 eV. Its luminescence isn't settled, since its levels aren't, so these numbers are only for information. The atoms then move, by 3.8 amu^½ Å in mass-weighted distance, and give 1.79 eV to phonons, so the emission peaks at 1.53 eV. Of that relaxation, 0.28 eV is the correction for the cell's size, mostly for the ions' polarisation beyond it. The motion and its forces are only those within the cell. By the forces that set off that motion, the phonons' mean energy is 101 meV, and so the Huang–Rhys factor is 18. That makes the band 1.00 eV wide at half its height in the cold, and 1.02 eV at 300 K. The two states' parabolas cross 0.33 eV up, which is the classical barrier to capture without light. Any error in HSE06's gap passes into these energies.", "At a charge of −1 at least one starting structure didn't settle, or rearranged the whole cell, and is left out. It didn't settle on every site, so a lower one may have been missed."], "on_the_method": {"known_error": "Twenty donors' levels were 0.15 eV from measured ones on average, but the seven deeper than 0.1 eV were 0.4 off and the worst 1.4; formation energies were 0.5 eV off for Schottky and Frenkel pairs, nearly all in halides, and a like calculation of neutral oxygen vacancies was 0.8 eV off."}}, "run_times": {"this_property": ["Our DFT code, r²SCAN single point, 2 runs (80 atoms): 10 s (12 k-points) and 21 s (60 k-points) on 16 vCPUs (AMD EPYC).", "Our DFT code, r²SCAN single point with band energies, 3 runs (80 atoms): from 16 s (12 k-points, bands at 12 k-points) to 27 s (12 k-points, bands at 42 k-points) on 16 vCPUs (AMD EPYC), summing to 61 s.", "Our DFT code, HSE06 single point with band energies (80 atoms, 10 k-points, bands at 1 k-point): 4.2 min on 32 vCPUs (AMD EPYC).", "Our DFT code, r²SCAN DFPT Γ-point phonons, permittivity and Born charges with their ground state (80 atoms, 12 k-points, further k-points of its own for the field's response): 5.2 min on 16 vCPUs (AMD EPYC).", "pydefect, finite-size charge corrections, 8 runs: 3 to 5 s each on 4 vCPUs, summing to 29 s.", "Its runs, timed or not, include those on the perfect crystal, and any on an element, but not those behind its hull of competing phases."]}}